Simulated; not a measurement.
{"formula": "NaNbO3", "space_group": "Pbcm", "property": "a calculation that gave no result", "of": "the paramagnet's gap, local moments and mass enhancement, from its d electrons' repulsion", "method": {"name": "DFT+DMFT, starting from the crystal as relaxed in r²SCAN", "program": "Quantum ESPRESSO 7.5", "settings": {"double_counting": "following", "bands": "pbesol", "kelvin": 600, "anion_u": true}, "in_general": "Dynamical mean-field theory solves open d shells' density–density repulsion by quantum Monte Carlo, without magnetic order, spin–orbit coupling or correlations between atoms. It starts from DFT, with a fixed U lowering anions' p levels. U is from linear response (±0.5 eV), and J 70% of the atom's. Gaps are mostly within 1 eV of measurement (Fe₂O₃'s is nearly doubled), γ within about threefold. Some Mott insulators stay metallic. This calculation starts from PBEsol's bands. In our tests its gaps on r²SCAN's and PBEsol's bands differed by up to about 0.8 eV, either way. On r²SCAN's its γ was lower in 9 of 10 metals, typically by 15%, and so further below measurement in 8. On r²SCAN's bands over a third of the high-spin oxides of Mn, Fe and Co didn't settle, and so got no values. On PBEsol's, the fluoride MnF₂'s gap is 2 to 4 eV too narrow. Quantum ESPRESSO gives the bands and U. TRIQS gives the orbitals and lattice sums, and w2dynamics the Monte Carlo, which TRIQS repeats. Our own scripts run the loop, fit the self-energy, and derive gaps, masses and γ."}, "notes": ["Its times may leave out other runs that it had begun."], "structure": {"cell": {"a": 5.503, "b": 5.579, "c": 15.452}, "sites": [["Na", "4c", 0.2582, 0.25, 0], ["Na", "4d", 0.2598, 0.2034, 0.25], ["Nb", "8e", 0.2438, 0.724, 0.1252], ["O", "4c", 0.6827, 0.25, 0], ["O", "4d", 0.1812, 0.7752, 0.25], ["O", "8e", 0.0411, 0.0449, 0.1079], ["O", "8e", 0.4579, 0.0337, 0.6428]], "relaxed_in": "r²SCAN", "starting_structure": "a measured one from the Crystallography Open Database"}, "notes_on_the_results": {"notes": ["In PBEsol without spin, the d shell of Nb has under 0.25 states in the nearest 1.5 eV of the filled bands or of the empty ones. That is this method's cut-off, so it finds no open shell to correlate."]}, "run_times": {"this_calculation": ["Quantum ESPRESSO, PBEsol ground state with its orbital projections (40 atoms): 2.1 min on 16 vCPUs (AMD EPYC)."]}}